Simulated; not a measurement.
{"formula": "SrRh2As2", "space_group": "I4/mmm", "property": "vacancy", "of": {"defect": "Sr vacancy", "charge": 0}, "method": {"name": "r²SCAN supercell, relaxed in a fixed cell", "program": "dft", "known_error": "In 25 pure metals the vacancy's energy was 0.3 eV from the measured one on average and up to 1.1 eV off; no alloy or metallic compound was checked, and of magnetic compounds only two oxides, whose O vacancies were 0.3 and 0.9 eV too high."}, "notes": ["It is in a supercell of 60 atoms that repeats every 11.4 Å.", "In the compound the chemical potential of Sr is at most its element's, and wherever it is lower, the vacancy costs less by as much.", "The remaining notes are on the crystal's structure and ground state.", "A real form can lie above another if it is made at high pressure or temperature. DFT can also misrank two forms, as r²SCAN puts rutile above anatase, and hcp Co above bcc."], "structure": {"cell": {"a": 4.044, "c": 12.202}, "sites": [["Sr", "2a", 0, 0, 0], ["Rh", "4d", 0, 0.5, 0.25], ["As", "4e", 0, 0, 0.3629]], "relaxed_in": "r²SCAN", "starting_structure": "a calculated one from the Materials Project"}, "values": {"formation_energy_with_its_atom_put_in_its_element_eV": 2.4, "the_same_with_no_atom_moved_eV": 2.53, "element_as": "fcc Sr (space group Fm-3m, ferromagnetic in r²SCAN, unlike the real metal; the moments lower that metal by about 8 meV per Sr atom)", "change_of_net_moment_muB": 0.0}, "ground_state": {"method": "r²SCAN", "program": "dft", "energy_above_hull_meV_per_atom": 8, "magnetic_order": "none"}, "notes_on_the_results": {"notes": ["Relaxing moves the nearest atoms: 8 As by 0.01 Å outwards; 8 Rh by 0.06 Å outwards.", "A learned potential (PET-OMat) gave DFT its first guess, and found no other low minimum by pushing the atoms around this vacancy.", "The remaining notes are on the crystal's structure and ground state.", "The crystal lies 8 meV per atom above another structure of this formula, one from our own calculations in space group P2_1/c."]}, "run_times": {"this_property": ["The learned potential PET-OMat, relaxations of a supercell with a vacancy (59 atoms, 1 defect position): 34 s on 16 vCPUs (AMD EPYC).", "r²SCAN relaxation in a fixed cell, 2 runs (16 k-points): 30 s (60 atoms, 5 steps) and 33 s (59 atoms, 4 steps) on 16 vCPUs (AMD EPYC).", "r²SCAN single point, 4 runs (59 atoms): from 19 s (16 k-points) to 76 s (5×5×5 k-mesh) on 16 vCPUs (AMD EPYC), summing to 3.0 min.", "r²SCAN single point, 2 runs (5 atoms): 6 s (192 k-points) and 17 s (1,500 k-points) on 4 vCPUs (AMD EPYC).", "Together these used 75 vCPU-minutes.", "Its runs, timed or not, include those on the perfect crystal, but not any shared ones behind its element's energy."]}}